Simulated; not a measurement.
{"formula": "NaLaTiO4", "space_group": "P4/nmm", "property": "relaxed structure and formation energy", "method": {"name": "r²SCAN", "program": "dft", "known_error": "On oxides and halides in our tests, it missed measured formation enthalpies by 0.07 eV per atom and volumes by 1% on average. Its competing phases and elements may have used one too. Put on one zero, their energies agreed within 0.13 meV per atom in nine of ten, but about one magnetic run in fifty ended in another state."}, "notes": ["A learned potential took the relaxation's first steps, and DFT finished it. No distortion of lower symmetry was looked for, except any that an order of spins or orbitals brings, so the crystal may be unstable against one.", "The hull is built from a list of measured and predicted phases of these elements, in the same method. Most of those were relaxed by a learned potential and then loosely by DFT, which in a few left the potential's cell as it was.", "In our tests the cohesive energies of 22 transition metals missed by 0.4 eV per atom on average, and a compound carries its elements' errors in proportion.", "A label such as O1 counts that element's sites, in the structure's order.", "The formation energy is relative to bcc Na, double hcp La, ω-Ti (lower in r²SCAN than its usual form) and O₂ molecules.", "Our list of phases has no other structure of this formula, so none was compared.", "In a wide-gap oxide of Ti, V, Nb, Ta, Mo or W, the gap in r²SCAN is typically 0 to 15% below the measured edge of absorption, by our tests."], "values": {"formation_energy_eV_per_atom": -3.241, "energy_above_hull_meV_per_atom": 2, "cohesive_energy_eV_per_atom": 6.25, "band_gap_eV": 3.02, "gap_is_direct": false, "least_direct_gap_eV": 3.13, "density_g_per_cm3": 4.91, "volume_Å3_per_atom": 13.22, "magnetic_order": "none", "dimensions_of_bonding": 3, "is_polar": false, "nearest_neighbours_Å": {"Ti–O": 1.74, "Na–O": 2.28, "La–O": 2.38}, "neighbours": {"Na": "9 O (1 at 2.28, 4 at 2.66 and 4 at 2.98 Å)", "La": "9 O (1 at 2.38, 4 at 2.54 and 4 at 2.71 Å)", "Ti": "6 O (1 at 1.74, 4 at 1.94 and 1 at 2.70 Å) [TiO₅ square pyramid]", "O1": "5 La (1 at 2.38 and 4 at 2.71 Å) and 1 Ti at 2.70 Å", "O2": "1 Ti at 1.74 Å and 5 Na (1 at 2.28 and 4 at 2.66 Å)", "O3": "2 Ti at 1.94 Å (152° apart), 2 La at 2.54 Å and 2 Na at 2.98 Å"}, "shortest_distances_of_other_pairs_Å": {"Na–Ti": 3.23, "Na–Na": 3.44, "La–Ti": 3.44, "La–La": 3.76, "Ti–Ti": 3.76}, "lowest_mixture_of_other_formulas": [{"formula": "La2TiO5", "space_group": "Pnma", "share_of_atoms": 0.571, "formation_energy_eV_per_atom": -3.678, "structure_is_from": "the Materials Project"}, {"formula": "Na2TiO3", "space_group": "C2/c", "share_of_atoms": 0.429, "formation_energy_eV_per_atom": -2.663, "structure_is_from": "Alexandria"}], "energy_above_that_mixture_meV_per_atom": 2}, "structure": {"origin_choice": 2, "cell": {"a": 3.756, "c": 13.123}, "sites": [["Na", "2c", 0.25, 0.25, 0.0832], ["La", "2c", 0.25, 0.25, 0.3898], ["Ti", "2c", 0.25, 0.25, 0.777], ["O", "2c", 0.25, 0.25, 0.5709], ["O", "2c", 0.25, 0.25, 0.9094], ["O", "4f", 0.75, 0.25, 0.2593]], "relaxed_in": "r²SCAN", "before_relaxation": {"source": "a calculated one from the Materials Project", "space_group": "P4/nmm", "origin_choice": 2, "cell": {"a": 3.788, "c": 13.21}, "sites": [["Na", "2c", 0.25, 0.25, 0.0833], ["La", "2c", 0.25, 0.25, 0.3908], ["Ti", "2c", 0.25, 0.25, 0.775], ["O", "2c", 0.25, 0.25, 0.5693], ["O", "2c", 0.25, 0.25, 0.9081], ["O", "4f", 0.75, 0.25, 0.2613]]}}, "notes_on_the_results": {"notes": ["Through its 9 O, Na shares faces with 4 Na, 1 La and 4 Ti, edges with 4 Na, and corners with 4 Na, 4 La and 1 Ti. Through its 9 O, La shares faces with 1 Na, 4 La and 4 Ti, edges with 4 La, and corners with 4 Na, 4 La and 1 Ti. Through its 6 O, Ti shares faces with 4 Na and 4 La, and corners with 1 Na, 1 La and 4 Ti (Ti–O–Ti 152°).", "The relaxed crystal is itself among the listed phases, one from the Materials Project, and the Materials Project or the COD lists a sample in its space group.", "No moments survive from a start with parallel spins.", "The band gap is indirect, from a point near k = (0.17, 0, 0) to Γ. At their nearest, the two edges' k-points lie 0.29 Å⁻¹ apart. The least direct gap lies at Γ. Here k is in the reciprocal axes of the conventional cell."]}, "run_times": {"relaxation_and_ground_state": ["r²SCAN single point, 2 runs (14 atoms): 7 s (196 k-points) and 15 s (50 k-points, spin-polarised) on 4 vCPUs (AMD EPYC).", "r²SCAN relaxation (14 atoms, 50 k-points, 7 steps): 14 s on 4 vCPUs (AMD EPYC).", "r²SCAN single point with band energies, 2 runs (14 atoms, 50 k-points): 7 s (bands at 10 k-points) and 14 s (bands at 45 k-points) on 4 vCPUs (AMD EPYC).", "Together these used 3.8 vCPU-minutes."]}}